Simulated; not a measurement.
{"material": "amorphous Si₂N₂O", "defect": "P in place of O", "method": "These results are calculated by density functional theory, in the hybrid HSE06 unless a key names another functional. The film is modelled by 6 periodic cells, with no surface, which were chosen from 32 for a low energy, a wide gap and few dangling bonds. First the learned potential PET-MAD-S 1.6 quenched 1 from the melt at about 60 K/ps, with springs to keep hot anions from pairing; learned NEP potentials quenched 5 from the melt at about 4 K/ps and a chosen density, with springs against gas molecules, and the learned PET-MAD-S 1.6 annealed those. r²SCAN then aged each by keeping whichever of over 100 local disturbances lowered it, and r²SCAN+rVV10 relaxed it to zero stress. Plain r²SCAN then relaxed its atoms once more. Each site is a random O atom of a cell. The film only relaxes about the defect, and isn't melted or annealed with it, so an impurity that was there during growth may be bonded otherwise. Our plane-wave PAW DFT code relaxed each charge at fixed volume and spin, first in r²SCAN (500 eV) from distorted starts and from the neighbouring charges' structures, and then in HSE06 (450 eV) from the best of those, at the k-point (¼, ¼, ¼), with Γ too for the band edges. Spin–orbit coupling and zero-point motion are left out. Charged cells have Kumagai and Oba's correction, and vertical levels that of Gake et al., both in our own code, with the film's dielectric constants from perturbation theory in r²SCAN, at Γ in one to three of its cells.", "known_error": "In our tests, mostly on vacancies, H and main-group guests in oxides and nitrides, a site's thermodynamic level in HSE06 moved by 0.05 eV in VASP at the same structures (root mean square), by 0.2 in a cell four times as large, and by 0.2 with 60% more starts, which moved a mean of six sites by 0.1. Most hardly moved, and a few by 1 eV or more. Those starts moved HSE06's vertical levels by 0.4 eV, and formation energies in both HSE06 and r²SCAN by 0.2, apart from two sites in Si₃N₄. Where we compared them, HSE06's gaps of such cells lay from about 1.5 eV under measured ones (SiO₂ and AlN) to about 1 over (Nb₂O₅), so whether a level near an edge is in a real film's gap isn't settled.", "check_against_measurements": "We found no measured level of an identified defect in an amorphous nitride. In HSE06, eleven vertical levels in amorphous oxides were 0.9 eV from measured absorption, photoemission and detrapping energies (root mean square), which misses our bar of 0.6, though an absorption also has the attraction that these leave out. The error in a change was 1.2 eV, against 2.1 for predicting none. HSE06's thermodynamic levels in two silicate glasses failed against redox potentials in melts: under 80% of pairs were in order, and changes were worse than predicting none. A melt compensates each charge and these cells don't, and the errors follow the defect's charge, by about 1 eV for each unit.", "definitions": "A level is the Fermi level at which two relaxed charges are equal in energy, whatever barrier lies between them. A vertical level keeps the atoms of its first charge, and has no attraction between electron and hole. Each method's edges are its own highest filled and lowest empty levels of the same cell with nothing added. They can be tail states, and they and the film's own traps can lie on the miscoordinated atoms that a fast quench leaves. U is the level at which a charge gains an electron less that at which it loses one. It is given only at sites where every carrier is on or beside the defect, so its mean needn't be the difference of the mean levels. A carrier counts as spread if under about half of it lies in a sphere of 15 atoms' volume. So small a cell can't hold a shallow, hydrogen-like state. A state with no unpaired electron is spin-restricted. Each method has its own state of each charge, which is the lowest that it found, except that one with a spread carrier has to be 0.7 eV lower to count, and one with a carrier trapped elsewhere 0.5 eV. Charges that weren't tried can be lower, as the film itself can trap further carriers. A bond is any contact within 0.45 Å of the covalent radii's sum that no third atom bridges at over 80°. Formation energies have the Fermi level at the method's own valence edge, and exchange atoms with black P and O₂ molecules. They leave out what the glass itself gained, where undoing the defect shows a gain.", "charges_tried": ["+1", "0", "−1"], "sites": 6, "levels": [{"charges": "+1/0", "above_valence_edge_in_hse06_ev": {"mean": 1.67, "standard_deviation": 0.52, "sites": 6}, "below_conduction_edge_in_hse06_ev": {"mean": 3.02, "standard_deviation": 0.38, "sites": 6}, "above_valence_edge_by_site_in_hse06_ev": [2.11, 1.57, 0.9, 2.05, 1.23, 2.16], "above_valence_edge_in_r2scan_ev": {"mean": 0.92, "standard_deviation": 0.52, "sites": 6}}, {"charges": "0/−1", "above_valence_edge_in_hse06_ev": {"mean": 2.08, "standard_deviation": 0.69, "sites": 6}, "below_conduction_edge_in_hse06_ev": {"mean": 2.6, "standard_deviation": 0.5, "sites": 6}, "above_valence_edge_by_site_in_hse06_ev": [3.19, 1.68, 1.36, 1.58, 2.14, 2.55], "above_valence_edge_in_r2scan_ev": {"mean": 1.5, "standard_deviation": 0.67, "sites": 6}}, {"charges": "+1/−1", "above_valence_edge_in_hse06_ev": {"mean": 1.88, "standard_deviation": 0.55, "sites": 6}, "below_conduction_edge_in_hse06_ev": {"mean": 2.81, "standard_deviation": 0.34, "sites": 6}, "above_valence_edge_by_site_in_hse06_ev": [2.65, 1.62, 1.13, 1.81, 1.68, 2.35], "above_valence_edge_in_r2scan_ev": {"mean": 1.21, "standard_deviation": 0.54, "sites": 6}}], "vertical_levels": [{"from_charge": "+1", "to_charge": "0", "above_valence_edge_in_hse06_ev": {"mean": 3.95, "standard_deviation": 0.39, "sites": 6}, "below_conduction_edge_in_hse06_ev": {"mean": 0.74, "standard_deviation": 0.42, "sites": 6}, "above_valence_edge_by_site_in_hse06_ev": [4.01, 3.9, 3.7, 4.48, 3.37, 4.23]}, {"from_charge": "0", "to_charge": "+1", "above_valence_edge_in_hse06_ev": {"mean": 0.06, "standard_deviation": 0.37, "sites": 5}, "below_conduction_edge_in_hse06_ev": {"mean": 4.71, "standard_deviation": 0.34, "sites": 5}, "above_valence_edge_by_site_in_hse06_ev": [0.43, -0.22, null, -0.05, -0.32, 0.49], "notes_on_hse06": ["At 3 of the 6 sites it lies within the valence band.", "At 1 of the 6 sites there is no value, as a carrier lay away from the defect, the orbital nearest the gap wasn't the defect's, the changed state wasn't found on it, or a calculation failed. The mean leaves such sites out."]}, {"from_charge": "0", "to_charge": "−1", "above_valence_edge_in_hse06_ev": {"mean": 3.22, "standard_deviation": 0.6, "sites": 6}, "below_conduction_edge_in_hse06_ev": {"mean": 1.46, "standard_deviation": 0.45, "sites": 6}, "above_valence_edge_by_site_in_hse06_ev": [4.03, 3.36, 2.48, 2.71, 3.01, 3.75]}, {"from_charge": "−1", "to_charge": "0", "above_valence_edge_in_hse06_ev": {"mean": 1.22, "standard_deviation": 0.8, "sites": 5}, "below_conduction_edge_in_hse06_ev": {"mean": 3.48, "standard_deviation": 0.55, "sites": 5}, "above_valence_edge_by_site_in_hse06_ev": [2.37, null, 0.24, 0.72, 1.3, 1.44], "notes_on_hse06": ["At 1 of the 6 sites there is no value, as a carrier lay away from the defect, the orbital nearest the gap wasn't the defect's, the changed state wasn't found on it, or a calculation failed. The mean leaves such sites out."]}], "u_by_charge_in_hse06_ev": {"0": {"mean": 0.41, "standard_deviation": 0.56, "sites": 6}}, "states_in_hse06": [{"charge": "+1", "sites_by_where_its_carriers_lie": {"on or beside the defect": 6}, "sites_where_it_is_the_lowest_of_the_charges_tried_somewhere_in_the_gap": 6, "sites_by_unpaired_electrons": {"0": 6}, "sites_with_a_new_bond_between_anions": {"N–P": 4, "O–P": 2}, "bonds_of_the_added_P": {"Si": {"mean_number": 2.2, "mean_length_angstrom": 2.24}, "N": {"mean_number": 0.7, "mean_length_angstrom": 1.88}, "O": {"mean_number": 0.3, "mean_length_angstrom": 1.81}}, "formation_energy_in_r2scan_ev": {"mean": 6.11, "standard_deviation": 1.22, "sites": 6}}, {"charge": "0", "sites_by_where_its_carriers_lie": {"on or beside the defect": 6}, "sites_where_it_is_the_lowest_of_the_charges_tried_somewhere_in_the_gap": 5, "sites_by_unpaired_electrons": {"1": 6}, "sites_by_element_with_most_spin": {"P": 6}, "spin_on_the_added_P_where_the_state_has_unpaired_electrons": {"mean": 0.63, "standard_deviation": 0.15, "sites": 6}, "bonds_of_the_added_P": {"Si": {"mean_number": 2.2, "mean_length_angstrom": 2.18}}, "formation_energy_in_r2scan_ev": {"mean": 7.02, "standard_deviation": 0.71, "sites": 6}}, {"charge": "−1", "sites_where_it_is_the_lowest_of_the_charges_tried_somewhere_in_the_gap": 6, "sites_by_unpaired_electrons": {"0": 6}, "bonds_of_the_added_P": {"Si": {"mean_number": 2.7, "mean_length_angstrom": 2.2}}, "formation_energy_in_r2scan_ev": {"mean": 8.52, "standard_deviation": 0.55, "sites": 6}}], "film": {"cells": 6, "atoms_in_a_cell": {"N": 44, "O": 22, "Si": 44}, "atoms_of_all_its_cells_by_number_of_bonds_in_r2scan": {"N": {"2": 3, "3": 257, "4": 4}, "O": {"2": 128, "3": 4}, "Si": {"4": 259, "5": 5}}, "density_in_r2scan_rvv10_g_per_cm3": 2.84, "static_dielectric_constant_in_r2scan": 6.31, "electronic_dielectric_constant_in_r2scan": 3.33, "gap_in_hse06_ev": 4.68, "gap_in_r2scan_ev": 3.73, "cells_found_to_trap_one_hole_stably_with_nothing_added_in_hse06": "6 of 6", "level_of_that_hole_above_valence_edge_in_hse06_ev": {"mean": 0.44, "standard_deviation": 0.3, "sites": 6}, "cells_found_to_trap_one_electron_stably_with_nothing_added_in_hse06": "6 of 6", "level_of_that_electron_above_valence_edge_in_hse06_ev": {"mean": 3.75, "standard_deviation": 0.5, "sites": 6}}, "run_times": ["a batch of r²SCAN relaxations in our DFT code, 69 runs (110 atoms): 11 to 488 s each on 16 vCPUs (AMD EPYC).", "a batch of r²SCAN single points in our DFT code, 6 runs (110 atoms): 8 to 13 s each on 16 vCPUs (AMD EPYC).", "a batch of HSE06 relaxations in our DFT code, 32 runs (2 to 110 atoms): 22 to 426 s each on 16 vCPUs (AMD EPYC).", "a batch of HSE06 single points in our DFT code, 12 runs (110 atoms): 23 to 460 s each on 16 vCPUs (AMD EPYC)."]}